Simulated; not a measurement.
{"material": "amorphous Zr₅₉Si₃₁La₁₀ oxide", "family": "amorphous high-κ oxides", "design": {"base": "Zr", "second": "La", "second_percent": 10, "third": "Si", "third_percent": 31, "fourth": null, "fourth_percent": 0, "nitrogen": 0}, "nominal_atomic_percent": {"La": 3.39, "O": 66.1, "Si": 10.51, "Zr": 20.0}, "method": "One cell of this glass, which learned potentials quenched from the melt and DFT then relaxed. One cell's values scatter about the glass's. Springs kept the hot anions from pairing. So fast a quench leaves more disorder than a real glass has, and the composition may really crystallise or unmix. VASP then calculated the cells in r²SCAN+rVV10 at one k-point, without spin. A cell counts as relaxed if no force is over 0.15 eV/Å. A learned potential proposes how the ions follow a strain or a field, and directions in which it slides are pinned. That can leave one cell's modulus a fifth too high. The moduli are Voigt's averages, an upper bound. Neighbours are counted within 1.32 times the cation's usual distance to its three nearest anions, and their means are over the cations. The mean bond length averages each kind of bond's median. The formation energy is from the elements' crystals and molecules, whose runs had their own cutoff and k-meshes, with no correction. The electrons' responses are plain r²SCAN's. The spectrum is of independent electrons on a finer mesh, with the empty bands raised by HSE06's shift. Tauc's line is fitted where α is 30,000 to 200,000 per cm, and no gap is given where it ends well below the cells' lowest transitions. The index is at 633 nm, from ε∞ in a finite field, with that spectrum's dispersion.", "check_against_measurements": {"summary": "Against measurements on dense films and bulk glasses of oxides and oxynitrides, this method's mean error, and its root-mean-square error in a change, were: density 1% low and 5% (45 cases); Young's modulus 18% low and 21% (29 cases); index 1% high and 3% (34 cases); dielectric constant κ 3% low and 37% (76 cases); Tauc gap 13% low and 23% (31 cases, and 1 with no value). Over amorphous materials of all sorts, they were 1% high and 2% for 50 bond lengths, and 1% high and 13% for 53 coordination numbers. No formation energy or thermal conductivity was compared.", "properties": {"density": {"bar": "met", "least_change_taken_as_resolved": "12%"}, "Young's modulus": {"bar": "missed, with an error in a change of 21% (23% among films), against a bar of 11% and 64% for predicting no change", "least_change_taken_as_resolved": "26%"}, "refractive index": {"bar": "missed, with an error in a change of 4.1% among films, against a bar of 3.5% and 19% for predicting no change", "least_change_taken_as_resolved": "7%"}, "dielectric constant κ": {"bar": "missed, with an error in a change of 37% (45% among films), against a bar of 15% and 90% for predicting no change", "least_change_taken_as_resolved": "57%"}, "Tauc gap": {"bar": "missed, with an error in a change of 23%, against a bar of 9% and 39% for predicting no change", "least_change_taken_as_resolved": "26%"}, "mean bond length": {"bar": "missed, with an error in a change of 2.7% among films, against a bar of 2% and 22% for predicting no change", "least_change_taken_as_resolved": "4%"}, "mean coordination number": {"bar": "missed, with an error in a change of 13% (15% among films), against a bar of 10% and 69% for predicting no change", "least_change_taken_as_resolved": "17%"}}}, "known_limit": "In the comparison with measurements, five of nine films with much La or Zr had a calculated κ of 1.6 to 1.8 times the measured one, though two of LaLuO₃ had a third too little. So a rise in κ that comes from adding either may not be real.", "atoms_in_the_cell": {"La": 4, "O": 66, "Si": 10, "Zr": 20}, "density_g_per_cm3": 4.434, "youngs_modulus_gpa": 88.344, "mean_coordination": 5.588, "mean_bond_length_angstrom": 2.094, "formation_energy_ev_per_atom": -3.421, "static_dielectric_constant": 14.845, "refractive_index": 1.921, "tauc_gap_ev": 5.503, "bulk_modulus_gpa": 82.149, "shear_modulus_gpa": 33.444, "electronic_dielectric_constant": 3.59, "hse06_gap_between_levels_at_gamma_ev": 5.372, "failures": [], "structure_from_the_learned_potential": {"cubic_cell_side_angstrom": 11.161, "positions_angstrom": {"La": [[6.666, 10.804, 9.164], [7.031, 5.309, 1.791], [0.646, 10.461, 3.268], [10.041, 7.556, 10.851]], "O": [[2.703, 3.682, 11.142], [6.6, 9.279, 7.272], [4.025, 10.149, 7.761], [9.537, 6.112, 1.406], [10.663, 3.83, 8.325], [4.628, 4.476, 1.382], [6.842, 2.931, 2.202], [5.097, 3.394, 10.0], [10.187, 1.832, 6.928], [0.165, 6.048, 6.189], [4.462, 0.576, 3.094], [9.508, 3.62, 2.079], [6.346, 6.508, 5.652], [3.291, 1.499, 7.842], [6.024, 2.559, 4.928], [10.615, 10.582, 9.92], [5.994, 7.394, 3.052], [4.721, 8.584, 5.531], [1.064, 8.511, 5.505], [1.216, 8.782, 10.58], [7.617, 5.102, 7.495], [8.702, 7.523, 6.248], [8.31, 9.667, 10.913], [3.034, 6.197, 3.223], [6.936, 9.392, 4.703], [1.193, 3.409, 5.333], [3.404, 1.809, 5.064], [5.182, 0.012, 5.613], [7.08, 5.162, 10.49], [2.185, 10.502, 1.462], [3.499, 0.13, 10.13], [8.283, 2.863, 9.565], [2.136, 4.725, 8.416], [8.122, 8.683, 2.511], [2.926, 3.445, 3.212], [10.393, 10.518, 6.349], [1.298, 1.407, 3.53], [2.952, 6.832, 5.638], [9.17, 1.006, 0.152], [8.181, 7.299, 9.329], [2.758, 10.36, 4.845], [0.469, 4.542, 0.788], [5.864, 10.687, 0.147], [0.192, 6.04, 9.68], [7.35, 0.052, 2.306], [6.634, 7.459, 0.35], [0.415, 5.32, 3.091], [2.514, 7.85, 8.126], [5.466, 3.968, 7.041], [2.54, 6.521, 0.568], [5.729, 6.876, 8.951], [8.05, 5.6, 3.887], [6.248, 1.688, 8.127], [11.022, 8.506, 8.352], [9.696, 0.857, 3.219], [1.596, 10.564, 8.397], [1.344, 8.142, 2.788], [5.434, 4.774, 3.929], [8.169, 0.428, 5.543], [0.361, 2.197, 10.136], [8.732, 0.29, 8.208], [8.9, 3.731, 5.5], [4.363, 9.097, 1.434], [10.394, 9.923, 1.329], [4.447, 2.032, 1.068], [9.728, 8.864, 4.346]], "Si": [[9.283, 0.493, 6.677], [6.835, 6.712, 10.105], [9.623, 10.587, 0.105], [5.882, 9.677, 5.877], [3.888, 0.273, 4.564], [10.483, 4.892, 1.906], [3.111, 0.077, 8.569], [4.286, 3.388, 0.181], [2.05, 2.553, 4.284], [0.643, 9.621, 9.313]], "Zr": [[0.985, 4.052, 9.919], [10.642, 3.857, 6.328], [10.396, 8.577, 6.322], [2.926, 8.846, 6.503], [9.914, 1.926, 9.076], [5.036, 2.82, 3.115], [7.923, 7.533, 4.203], [1.247, 6.38, 8.002], [6.698, 3.763, 8.862], [3.989, 0.029, 0.918], [7.119, 7.077, 7.463], [2.368, 4.947, 1.697], [4.691, 6.633, 4.359], [6.54, 9.211, 1.383], [4.912, 2.125, 6.758], [8.557, 1.817, 1.929], [7.019, 4.398, 5.462], [2.434, 8.431, 1.116], [8.473, 10.515, 3.788], [1.366, 6.753, 4.342]]}}, "structure_relaxed_by_dft": {"cubic_cell_side_angstrom": 11.165, "positions_angstrom": {"La": [[6.671, 10.809, 9.176], [7.027, 5.317, 1.793], [0.642, 10.456, 3.269], [10.034, 7.562, 10.872]], "O": [[2.701, 3.684, 11.142], [6.611, 9.298, 7.278], [4.032, 10.158, 7.765], [9.541, 6.104, 1.401], [10.667, 3.832, 8.345], [4.621, 4.471, 1.381], [6.838, 2.936, 2.183], [5.106, 3.384, 10.001], [10.199, 1.84, 6.926], [0.156, 6.051, 6.2], [4.463, 0.587, 3.094], [9.506, 3.612, 2.082], [6.353, 6.514, 5.645], [3.288, 1.502, 7.838], [6.025, 2.57, 4.929], [10.618, 10.584, 9.917], [6.008, 7.401, 3.044], [4.731, 8.59, 5.547], [1.061, 8.506, 5.494], [1.218, 8.784, 10.583], [7.624, 5.112, 7.493], [8.697, 7.538, 6.252], [8.303, 9.674, 10.915], [3.04, 6.184, 3.235], [6.933, 9.402, 4.701], [1.213, 3.442, 5.353], [3.401, 1.805, 5.076], [5.184, 0.021, 5.617], [7.077, 5.162, 10.483], [2.197, 10.489, 1.486], [3.489, 0.131, 10.138], [8.292, 2.86, 9.573], [2.139, 4.737, 8.428], [8.136, 8.697, 2.52], [2.925, 3.438, 3.219], [10.421, 10.525, 6.363], [1.277, 1.405, 3.581], [2.962, 6.848, 5.64], [9.172, 1.001, 0.14], [8.188, 7.302, 9.33], [2.764, 10.357, 4.84], [0.476, 4.53, 0.805], [5.854, 10.685, 0.156], [0.191, 6.042, 9.695], [7.343, 0.05, 2.303], [6.656, 7.457, 0.359], [0.396, 5.317, 3.11], [2.501, 7.873, 8.125], [5.473, 3.983, 7.041], [2.54, 6.516, 0.57], [5.729, 6.907, 8.96], [8.067, 5.609, 3.89], [6.25, 1.692, 8.119], [11.028, 8.504, 8.355], [9.696, 0.844, 3.197], [1.595, 10.572, 8.398], [1.339, 8.119, 2.779], [5.446, 4.783, 3.909], [8.187, 0.424, 5.538], [0.37, 2.191, 10.157], [8.741, 0.294, 8.205], [8.9, 3.735, 5.507], [4.37, 9.086, 1.436], [10.401, 9.912, 1.312], [4.443, 2.033, 1.066], [9.738, 8.88, 4.356]], "Si": [[9.302, 0.493, 6.676], [6.843, 6.72, 10.11], [9.623, 10.588, 0.094], [5.888, 9.694, 5.884], [3.89, 0.276, 4.566], [10.485, 4.881, 1.915], [3.11, 0.08, 8.571], [4.281, 3.385, 0.17], [2.052, 2.56, 4.306], [0.645, 9.621, 9.312]], "Zr": [[0.984, 4.056, 9.932], [10.646, 3.863, 6.343], [10.404, 8.576, 6.325], [2.925, 8.857, 6.498], [9.926, 1.92, 9.092], [5.038, 2.832, 3.105], [7.933, 7.541, 4.21], [1.245, 6.389, 8.013], [6.709, 3.765, 8.864], [3.99, 0.032, 0.919], [7.115, 7.082, 7.459], [2.373, 4.948, 1.7], [4.696, 6.645, 4.36], [6.537, 9.206, 1.399], [4.908, 2.138, 6.758], [8.552, 1.815, 1.913], [7.023, 4.4, 5.454], [2.44, 8.431, 1.11], [8.475, 10.517, 3.784], [1.365, 6.744, 4.348]]}}, "run_times": ["melt and quench on the learned potential PET-MAD-S 1.6 (with VASP's single points, to correct its pressure), 6 runs (98 to 103 atoms): 5,881 to 10,558 s each on 4 vCPUs (AMD EPYC).", "r²SCAN+rVV10 relaxation in VASP, 6 runs (98 to 103 atoms): 426 to 1,078 s each on 16 vCPUs (AMD EPYC).", "r²SCAN response to a field in VASP, 4 runs (98 to 103 atoms): 1,697 to 3,085 s each on 16 vCPUs (AMD EPYC).", "r²SCAN+rVV10 force constants in VASP, 4 runs (98 to 103 atoms): 647 to 1,164 s each on 16 vCPUs (AMD EPYC).", "r²SCAN+rVV10 elastic constants in VASP, 6 runs (98 to 103 atoms): 601 to 1,430 s each on 16 vCPUs (AMD EPYC, Intel Xeon).", "HSE06 levels in VASP, 4 runs (98 to 103 atoms): 223 to 343 s each on 16 vCPUs (AMD EPYC).", "r²SCAN optical spectrum in VASP, 4 runs (98 to 103 atoms): 633 to 920 s each on 16 vCPUs (AMD EPYC, Intel Xeon)."]}